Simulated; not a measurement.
{"formula": "Cs2Pu2ZrS6", "space_group": "C2/m", "property": "refractive index and optical absorption", "method": {"name": "r²SCAN+rVV10 by independent particles, moved to HSE06's gap, without excitons, local fields, phonons or spin–orbit coupling", "program": "dft", "known_error": "We have no test on magnets, and in our tests on 54 other crystals with direct gaps over 1.2 eV, it missed the refractive index measured below the gap by 3% on average."}, "notes": ["Spin–orbit coupling, which is left out, splits a partly filled f shell, and may change the gap and this spectrum markedly.", "The onsets share the error of HSE06's gap. We have no test on such magnets, and in our tests on four magnetic dioxides of actinides HSE06 missed the measured gap by 0.3 eV on average.", "The remaining notes are on the crystal's structure and ground state.", "A partly filled 5f shell has several states in r²SCAN, and a calculation can end in one that is up to 0.1 eV per atom above the lowest, with another gap and another ranking of the magnetic orders.", "r²SCAN puts the filled 5f levels of plutonium too high and the empty ones too low, so the real gap may be much wider than r²SCAN's.", "With spin–orbit coupling a gap in r²SCAN+rVV10 is usually too narrow, so it needn't be nearer the real one than the gap without.", "r²SCAN+rVV10 can choose the wrong magnetic order, or give one to a crystal that really has none."], "caution": "Some of these results are doubtful; see the notes after them.", "structure": {"cell": {"a": 6.975, "b": 11.906, "c": 8.458, "beta": 106.19}, "sites": [["Cs", "4g", 0, 0.17, 0], ["Pu", "4h", 0, 0.3336, 0.5], ["Zr", "2c", 0, 0, 0.5], ["S", "4i", 0.2497, 0, 0.3228], ["S", "8j", 0.2176, 0.1561, 0.6781]], "relaxed_in": "r²SCAN+rVV10", "starting_structure": "a calculated one from the Alexandria database"}, "values": {"refractive_index_at_long_wavelengths": 2.26, "electronic_permittivity": 5.09, "refractive_index_at_589_nm": 2.46, "refractive_index_at_589_nm_by_polarisation": {"nearly perpendicular to the ab plane": 2.16, "at 23° from a": 2.55, "at 23° from b": 2.64}, "birefringence_at_long_wavelengths": 0.284, "birefringence_at_589_nm": 0.484, "abbe_number": null, "onset_of_direct_absorption_at_1_per_μm_eV": 2.32, "onset_above_band_gap_eV": 0.19, "onset_of_direct_absorption_at_10_per_μm_eV": 2.86, "direct_absorption_at_589_nm_per_μm": 0, "efficiency_of_an_ideal_solar_cell_0.5_μm_thick_by_direct_absorption_percent": 14.3}, "ground_state": {"method": "r²SCAN+rVV10", "program": "dft", "energy_above_hull_meV_per_atom": 19, "magnetic_order": "antiferromagnetic"}, "notes_on_the_results": {"notes": ["Every transition is moved up by 1.40 eV, which makes the least direct gap 2.28 eV, as in HSE06. The band gap in HSE06 is 2.13 eV, and without phonons nothing is absorbed between the two.", "The transition across r²SCAN+rVV10's least direct gap is forbidden or nearly so: its Kane energy 2|p|²/m is under 0.01 eV. The first transition at that point whose mean Kane energy is 1 eV or more lies 2.16 eV higher.", "Some polarisation reaches 1 per μm at 2.29 eV, and at 2.63 eV all of them do, a spread of 0.33 eV. The first polarisation lies at 38° from a and the last along c, 86° apart.", "Up to 9 eV, the mean ε₂, smoothed by 0.1 eV, has peaks of 3.2 at 3.2 eV and 6.0 at 5.0 eV.", "The mean index rises by 0.1595 from 656 to 486 nm, for an Abbe number of 9.2, which doesn't count, since the crystal absorbs at or near those wavelengths.", "Sunlight (AM1.5G) offers 11.9 mA/cm² above the band gap of 2.13 eV, of which a film 500 nm thick on a mirror, with no reflection at its front, absorbs 8.5 by direct transitions. With only the radiative loss of a perfect absorber with that gap, a film's efficiency would be 14.3%. That is as uncertain as the absorption near the edge.", "The shift exceeds the gap that it corrects, so the strength of the absorption near the edge is uncertain. Where that absorption is strong, the index is uncertain too, even at long wavelengths. In a magnet one shift for all transitions is crude, and those within an ion's own shell, which colour many such crystals, are missing. Its magnetic order, with its orbitals, has less symmetry than the given structure, and so adds to any difference between polarisations. Domains, or warmth, would average that part out. With Pu, spin–orbit coupling could lower the edge by anything from almost nothing to about 1.2 eV, and no value from this spectrum is corrected for that. If p, d or f levels of Pu form a band edge, spin–orbit coupling mixes them, which can brighten a weak or forbidden transition, though not one that parity forbids, and can shrink the spread between polarisations. r²SCAN+rVV10 misplaces the f levels of Pu, so the transitions from or to them are unreliable.", "The remaining notes are on the crystal's structure and ground state.", "The ground state's moments on plutonium are the spins alone, without the orbital moments that spin–orbit coupling brings. The real moments on plutonium, and their order, may be quite different, or they may vanish.", "In its magnetic order, a distortion strains the crystal by up to 0.4%, which is averaged out in the structure that is given."]}, "run_times": {"this_property": ["HSE06 single point with band energies, 2 runs (22 atoms, 12 k-points, bands at 7 k-points, spin-polarised): 34 to 42 min each on 32 vCPUs (Intel Xeon).", "PBEsol+U single point, 2 runs (22 atoms, 6 k-points, spin-polarised): 38 s to 4.1 min each on 4 vCPUs (Intel Xeon).", "PBEsol+U search for the lowest filling of the orbitals (22 atoms, 6 k-points, spin-polarised, light settings): 7.5 min on 4 vCPUs (Intel Xeon).", "r²SCAN+rVV10 single point with independent-particle optics, 2 runs (22 atoms, 72 k-points, spin-polarised): 5.2 min (1 k-point for the optics, 93 empty bands) and 67 min (176 empty bands, k·p interpolation between the k-points) on 16 vCPUs (Intel Xeon).", "Together these used 61 vCPU-hours."]}}